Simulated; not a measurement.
{"series": "On bare bixbyite Y₂O₃(111), one Y atom takes one acac after another", "what_changes": "their number", "about": "These values are gathered from the members' own records, and the series may have further members that aren't given here. A pair of members is compared in the methods that have both. The methods disagree on it if two put it in opposite orders, each by more than any stated margin, and it's otherwise too close to tell if one is within that margin. Signs are counted likewise. A percentage is null where the mean size is within the margin. Agreement between methods doesn't show that they're right.", "quantities": [{"quantity": "the energy to take up the last ligand from its acid, in eV", "methods_and_checks": ["A model of a step in thermal atomic layer etching. Materials and reagents are varied systematically, so this pair needn't be a known or workable etch. Each value is the energy of its equation's right side less the left, so a large positive one is a very unfavourable step. What isn't in square brackets is a gas. Each gas is the one written molecule, though some would condense or form dimers, as those of Al and Ga do strongly. Plane-wave PAW DFT, with no zero-point terms. Learned potentials proposed the structures, r²SCAN+rVV10 converged them, and any other method is a single point on those. RPBE has no dispersion term, so can put a state that dispersion binds, as it does a large adsorbed molecule, far too high. This sort missed our check against whether acetylacetone etches oxide powders continuously, a little or not at all, which tests only an order. Over 9 cases, the energy of an atom's whole removal from one flat face in r²SCAN+rVV10 put 7 of 20 like pairs (35%) in the measured order, where the mark was 75% and chance gives 50%. So these energies alone don't tell which oxides an acid etches. No other acid was tested. Split afterwards, 4 of 6 pairs of one valence were right, but only 3 of the other 14. The likely reason is that these energies lack the entropy of the gas that is used up, and so favour a metal that takes more ligands. With two or more ligands on the atom, one search alone can miss a far lower form. "], "members": [{"member": "1", "note": "[surface] + Hacac → [Y with 1 acac, 1 H]. acac is acetylacetonate. By a learned potential, the surface with 1 acac on its Y atom and 1 H on its O atoms is metastable by about 0.3 eV.", "r²SCAN+rVV10": -3.22, "HSE06-D3(BJ)": -3.21, "rev-vdW-DF2": -2.82, "RPBE": -1.63, "ωB97M-V": -3.45}, {"member": "2", "note": "[Y with 1 acac, 1 H] + Hacac → [Y with 2 acac, 2 H]. With 2 acac, 1 of the surface's own O has changed site. That state's energy includes this, on which the methods can differ much. acac is acetylacetonate. By a learned potential, the surface with 2 acac on its Y atom and 2 H on its O atoms is metastable by about 0.6 eV.", "r²SCAN+rVV10": -2.56, "HSE06-D3(BJ)": -2.54, "rev-vdW-DF2": -2.23, "RPBE": -1.04, "ωB97M-V": -2.71}, {"member": "3", "note": "No reliable value was found."}], "agreement": {"margin": 0.03, "all methods but RPBE": {"on_each_member's_sign": {"agree": 2, "disagree": 0}, "on_each_pair's_order": {"agree": 1, "disagree": 0}}, "all methods": {"on_each_member's_sign": {"agree": 2, "disagree": 0}, "on_each_pair's_order": {"agree": 1, "disagree": 0}}, "HSE06-D3(BJ) against r²SCAN+rVV10": {"on_each_member's_sign": {"agree": 2, "disagree": 0}, "on_each_pair's_order": {"agree": 1, "disagree": 0}, "mean_difference": 0.015, "mean_absolute_difference_as_percent_of_the_mean_size": 0.5, "mean_absolute_difference_in_changes_between_members_as_percent_of_their_mean_size": 1.5}, "rev-vdW-DF2 against r²SCAN+rVV10": {"on_each_member's_sign": {"agree": 2, "disagree": 0}, "on_each_pair's_order": {"agree": 1, "disagree": 0}, "mean_difference": 0.365, "mean_absolute_difference_as_percent_of_the_mean_size": 12.6, "mean_absolute_difference_in_changes_between_members_as_percent_of_their_mean_size": 10.6}, "ωB97M-V against r²SCAN+rVV10": {"on_each_member's_sign": {"agree": 2, "disagree": 0}, "on_each_pair's_order": {"agree": 1, "disagree": 0}, "mean_difference": -0.19, "mean_absolute_difference_as_percent_of_the_mean_size": 6.6, "mean_absolute_difference_in_changes_between_members_as_percent_of_their_mean_size": 12.1}, "RPBE against r²SCAN+rVV10": {"on_each_member's_sign": {"agree": 2, "disagree": 0}, "on_each_pair's_order": {"agree": 1, "disagree": 0}, "mean_difference": 1.56, "mean_absolute_difference_as_percent_of_the_mean_size": 53.8, "mean_absolute_difference_in_changes_between_members_as_percent_of_their_mean_size": 10.6}}}]}